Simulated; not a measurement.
{"formula": "Sb4O4(SO4)(OH)2", "space_group": "Pca2_1", "property": "relaxed structure and formation energy", "method": {"name": "r²SCAN", "program": "dft", "known_error": "On oxides and halides in our tests, it missed measured formation enthalpies by 0.07 eV per atom and volumes by 1% on average. Its competing phases and elements may have used any of our builds. Put on one zero, their energies agreed within 0.13 meV per atom in nine of ten, but about one magnetic run in fifty ended in another state."}, "notes": ["The values with spin–orbit coupling rest on a further run, with no atom moved. All the others leave it out.", "The hull is built from a list of measured and predicted phases of these elements, in the same method. Most of those were relaxed by a learned potential and then loosely by DFT, which in a few left the potential's cell as it was.", "A label such as Sb1 counts that element's sites, in the structure's order.", "Our list of phases has no other structure of this formula, so none was compared.", "The gap in r²SCAN is typically 20 to 30% too narrow, by our tests."], "values": {"formation_energy_eV_per_atom": -1.369, "energy_above_hull_meV_per_atom": 0, "cohesive_energy_eV_per_atom": 4.09, "band_gap_eV": 3.92, "gap_is_direct": true, "least_direct_gap_eV": 3.92, "density_g_per_cm3": 4.59, "volume_Å3_per_atom": 14.5, "magnetic_order": "none", "formation_energy_with_spin_orbit_eV_per_atom": -1.36, "band_gap_with_spin_orbit_eV": 3.88, "least_direct_gap_with_spin_orbit_eV": 3.88, "dimensions_of_bonding": 3, "is_polar": true, "nearest_neighbours_Å": {"O–H": 0.97, "O–S": 1.47, "Sb–O": 1.96}, "neighbours": {"Sb1": "5 O (4 at 1.96 to 2.28 and 1 at 2.84 Å) [1 more O at 3.40 Å]", "Sb2 and Sb3": "4 O at 1.97 to 2.29 Å [SbO₄, all to one side, with angles of 69 to 151°; more O from 2.90 Å]", "Sb4": "5 O (3 at 2.01 to 2.09 and 2 at 2.49 to 2.75 Å) [1 more O at 2.96 Å]", "O1": "1 S at 1.47 Å", "O2, O3 and O6": "3 Sb at 1.98 to 2.28 Å", "O4 and O5": "1 S at 1.47 to 1.49 Å and 1 Sb at 2.49 to 2.75 Å (S–O–Sb 115 to 133°)", "O7": "3 Sb (1 at 2.01, 1 at 2.02 and 1 at 2.24 Å)", "O8": "1 H at 0.97 Å and 2 Sb at 1.96 and 2.84 Å (Sb–O–Sb 124°)", "O9": "1 H at 0.97 Å and 1 Sb at 1.97 Å", "O10": "1 S at 1.51 Å and 1 Sb at 2.29 Å (S–O–Sb 126°)", "H1": "1 O at 0.97 Å, facing 1 O at 1.97 Å (O–H···O 145°)", "H2": "1 O at 0.97 Å, facing 1 O at 2.01 Å (O–H···O 169°)", "S": "4 O (2 at 1.47, 1 at 1.49 and 1 at 1.51 Å)"}, "shortest_distances_of_other_pairs_Å": {"Sb–Sb": 3.35}, "lowest_mixture_of_other_formulas": [{"formula": "Sb6O7(SO4)2", "space_group": "Ccc2", "share_of_atoms": 0.564, "formation_energy_eV_per_atom": -1.435, "structure_is_from": "the Materials Project"}, {"formula": "SbO2", "space_group": "C2/c", "share_of_atoms": 0.235, "formation_energy_eV_per_atom": -1.499, "structure_is_from": "the Materials Project"}, {"formula": "H2O", "space_group": "Cmc2_1", "share_of_atoms": 0.176, "formation_energy_eV_per_atom": -1.045, "structure_is_from": "the Materials Project"}, {"formula": "Sb2OS2", "space_group": "P-1", "share_of_atoms": 0.025, "formation_energy_eV_per_atom": -0.678, "structure_is_from": "the Materials Project"}], "energy_above_that_mixture_meV_per_atom": -7}, "measured": ["Measured at an unlisted temperature: a = 5.756 Å, b = 11.254 Å and c = 14.863 Å (Roper et al., American Mineralogist 100, 602, 2015; COD 9017091). The relaxed volume is 2.4% larger. In the measured cell, the relaxed fractional coordinates put every atom but H within 0.09 Å of its measured place, and every H within 0.28 Å. A measured place of H is often rough, above all where it was found with X-rays, which hardly see H and put it too near the atom that it is bonded to.", "Measured: density 4.62 g/cm³ (klebelsbergite).", "Measured: density 4.62 g/cm³ (klebelsbergite, measured specific gravity).", "Measured: volume 14.23 Å³/atom (diffraction).", "Measured: volume 14.16 Å³/atom (diffraction)."], "structure": {"cell": {"a": 5.803, "b": 11.308, "c": 15.024}, "sites": [["Sb", "4a", 0.0209, 0.1382, 0], ["Sb", "4a", 0.0529, 0.3586, 0.4839], ["Sb", "4a", 0.1032, 0.4124, 0.1586], ["Sb", "4a", 0.1545, 0.0928, 0.3188], ["O", "4a", 0.0383, 0.2916, 0.7703], ["O", "4a", 0.0717, 0.0104, 0.8844], ["O", "4a", 0.1165, 0.4905, 0.5859], ["O", "4a", 0.1543, 0.8879, 0.2201], ["O", "4a", 0.1477, 0.7515, 0.8176], ["O", "4a", 0.1847, 0.294, 0.0668], ["O", "4a", 0.2044, 0.1922, 0.428], ["O", "4a", 0.2233, 0.0369, 0.0714], ["O", "4a", 0.2193, 0.4475, 0.9134], ["O", "4a", 0.2268, 0.698, 0.6635], ["H", "4a", 0.1382, -0.0154, 0.111], ["H", "4a", 0.1408, 0.3976, 0.8702], ["S", "4a", 0.1818, 0.7623, 0.244]], "relaxed_in": "r²SCAN", "before_relaxation": {"source": "a measured one from the Crystallography Open Database", "space_group": "Pca2_1", "cell": {"a": 5.756, "b": 11.254, "c": 14.863}, "sites": [["Sb", "4a", 0.0208, 0.1402, 0], ["Sb", "4a", 0.0477, 0.359, 0.4828], ["Sb", "4a", 0.1073, 0.4122, 0.1591], ["Sb", "4a", 0.1531, 0.0921, 0.3175], ["O", "4a", 0.0424, 0.2968, 0.7661], ["O", "4a", 0.0757, 0.0092, 0.8849], ["O", "4a", 0.1145, 0.4905, 0.5863], ["O", "4a", 0.1466, 0.8868, 0.2218], ["O", "4a", 0.1523, 0.7477, 0.8173], ["O", "4a", 0.1873, 0.2944, 0.0663], ["O", "4a", 0.2029, 0.1929, 0.4268], ["O", "4a", 0.2182, 0.0376, 0.0729], ["O", "4a", 0.2245, 0.4491, 0.9119], ["O", "4a", 0.2252, 0.702, 0.6606], ["H", "4a", 0.119, 0.007, 0.1094], ["H", "4a", 0.155, 0.406, 0.8714], ["S", "4a", 0.1779, 0.7604, 0.2428]]}}, "notes_on_the_results": {"notes": ["DFT reaches this structure both by itself and after a learned potential has taken the relaxation's first steps. No distortion of lower symmetry was looked for, except any that an order of spins or orbitals brings, so the crystal may be unstable against one.", "Through its 4 to 5 O, each Sb shares edges with 1 to 2 Sb, and corners with 2 to 4 Sb (Sb–O–Sb 115 to 138°) and 0 to 2 S. Through its 4 O, S shares corners with 3 Sb.", "The formation energy is relative to rhombohedral Sb, O₂ molecules, H₂ molecules and orthorhombic S₈.", "The relaxed crystal is itself among the listed phases, one from the Materials Project, and the Materials Project or the COD lists a sample in its space group.", "No moments survive from a start with parallel spins.", "The band gap is direct, at Γ."]}, "run_times": {"relaxation_and_ground_state": ["The learned potential PET-MAD, first guess at the structure, which DFT may not use (68 atoms): 27 s on 4 vCPUs (AMD EPYC).", "r²SCAN single point, 3 runs (68 atoms): from 26 s (12 k-points, spin-polarised) to 50 s (40 k-points) on 16 vCPUs (AMD EPYC), summing to 1.8 min.", "r²SCAN single point (68 atoms, 8 k-points): 38 s on 4 vCPUs (AMD EPYC).", "r²SCAN relaxation, 2 runs (68 atoms, 8 k-points, 12 steps): 48 to 56 s each on 16 vCPUs (AMD EPYC).", "r²SCAN single point with band energies, 2 runs (68 atoms, 8 k-points): 19 s (bands at 4 k-points) and 70 s (bands at 39 k-points) on 16 vCPUs (AMD EPYC).", "r²SCAN+SOC single point with band energies (68 atoms, 8 k-points, bands at 10 k-points): 2.8 min on 16 vCPUs (AMD EPYC).", "Together these used 2.1 vCPU-hours."]}}